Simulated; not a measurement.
{"film": "amorphous In–Si oxide (In:Si = 5:1)", "defect": "an oxygen vacancy", "series": "Oxygen vacancies in amorphous In–Si oxide (In:Si = 5:1), from site to site", "method": "Plane-wave PAW DFT in our DFT code, at the one k-point (¼, ¼, ¼) and at the film's own fixed lattice. r²SCAN found the structures, with the middle of a smooth cutoff at 330 eV in the searches and then at 540 eV. HSE06, DD-PBE0 and HISS are single points at those structures, at 510 eV. DD-PBE0 has 1/ε∞ = 0.274 of exact exchange, by the film's calculated ε∞, and HISS is a double range-separated hybrid. An even number of electrons was relaxed without spin, and then tested for a lower magnetic state in r²SCAN, but in the hybrids only at saddles with a narrow gap. \"HSE06, relaxed\" is no single point, but has each structure converged again in HSE06. At each charge DFT relaxed starting structures about the site, and for a full shell that stayed there a learned potential proposed more. The lowest form at the site was taken, which needn't be the lowest in the cell. Where hops were searched, it then settled, step by step, into any lower minimum that it reaches with its electrons kept, either over less than 0.2 eV or, if that minimum is no hop away, by a way no higher than its lowest hop. Values are for the settled form unless they say otherwise. A vacancy lies at that O site of the perfect film which is left over when all O are matched to those by the least movement, so it can move while trapped electrons stay on some of the same metals. An ionised one often settles at another site, and its main level then includes that move. Annealing, which wasn't done, would let an ionised one find lower sites and the glass close up further about it, and so raise its levels. Where no other start held two electrons, some moved metals or an O by 1 to 3 Å to make room for them, and how fast such a form arises is unknown. A formation energy has the Fermi level at the conduction edge, counts O from ½O₂ and H from ½H₂ at rest, and has Kumagai and Oba's correction for a charge's images. A level (q/q′) is the Fermi level at which those charges tie. Levels are counted from the same method's conduction edge in the perfect cell, with its atoms at rest, so a negative one is in the gap and a positive one in the band. That edge is at Γ, from a 2×2×2 mesh. Electrons that spread over more than a quarter of the atoms are the band's, and give no value. Atoms' shares and charges, lengths and harmonic wavenumbers are r²SCAN's. A free energy adds the ideal gas and three modes for each atom that comes or goes, and no other change in the film's vibrations or edges. To see whether the glass itself had relaxed, each full shell's form was undone, with any missing O put back in the best of up to 25 holes. A form one hop away wasn't, and may include such a gain. It's the end of one of the lowest few hops, and others may end lower. A metal counts as bonded to O and to H within 2.65 and 2.45 Å for In and 2.15 and 1.95 Å for Si. A bond to O is broken or made if it passes that by 0.15 Å on both sides. Coordinates are in Å from the O, the vacant site, the H or the middle of two H.", "film's_making": "The film is modelled by 6 cubic and periodic cells of 155 atoms, with no surface and no hydrogen of their own. They're fully oxidised (In at +3, Si at +4), so no cation dopes them, and they have no carriers. A learned potential cooled each from a melt, at 30 K/ps from 1,900 to 700 K, at no pressure. Its cations began mixed at random, and cells so small can't show whether they would separate. r²SCAN relaxed the cells to zero pressure, though a cube keeps a shear stress, mostly of 1 to 2 GPa, and aged them: it put a vacancy (neutral, and +2) or a proton at each O, or a hydride beside each metal atom, relaxed, undid that and relaxed again, and kept forms that were over 0.04 eV lower with no O–O or metal–metal bond. A wider search can still find lower ones. A sputtered or ALD film isn't made so, and its structure may differ.", "known_errors": "A random sample of defects was repeated, across some tens of amorphous oxides of In or Sn with various other cations. At the same structures, 34 r²SCAN levels differed in VASP by 0.03 eV, and 70 formation energies by 0.05 (root mean squares; 2 and 4% of the gap). From each method's conduction edge, 136 levels lay on average 0.53 eV higher in r²SCAN than in the RPA with G₀W₀'s edge, and 0.38 higher in HSE06 (20 and 14% of G₀W₀'s gap). DD-PBE0's and HISS's differed from the RPA's by 2 and 4% of it (root mean squares), though their gaps are 19 and 23% wider. None of those was a one-electron level, or that of a hydroxyl's own search. The following tests are of the same methods in amorphous In–Ga–Zn oxides, and not in this film. At 34 sites r²SCAN's search was repeated with twice the effort and another seed. Of their 60 forms, 49 kept their energy within 0.05 eV. Seven came out lower, by up to 0.4 eV (about 30% of r²SCAN's gap), and four higher, by up to 0.75. Forms in five compositions were relaxed again in cells eight times as large, in r²SCAN at the lower cutoff and with no new search. Some bare vacancies then gave their electrons to the band, and fell by 0.4 to 1.5 eV (30% of r²SCAN's gap or more), so the small cell can hold forms that a film wouldn't. They were all three neutral ones whose filled level lay within 0.3 eV of the conduction edge, three of 13 from there to 0.7, and seven of nine at +1 within 0.6, but none of 13 deeper forms. With electrons kept at the defect, 39 levels moved by 0.05 eV (root mean square; 4% of that gap), and 81 formation energies by 0.06, but 20 others, in which more than five atoms move over 0.5 Å, by 0.18 (15%). Where the ionised vacancy barely stays at its site, how far it settles depends on the search. ", "lab_check": "Nothing that this method gives for defects in this film has been checked against measurements. Against six measured amorphous oxides with Sn or Mg, HSE06's gaps were on average 31% too narrow, and HISS's and DD-PBE0's 12 and 15% off (root mean squares). What follows is of the same method in oxides of In, Ga and Zn alone. We found no measured thermodynamic level or formation energy of this defect in an amorphous film, so those and their trends with composition are unchecked. In crystalline ZnO, each method makes the vacancy deep, with no stable +1 charge, as is observed. Its filled level's depth there was 32% (1.0 eV) less than its absorption peak's energy in HSE06, which misses our bar of 0.8 eV, and 9 to 11% less in DD-PBE0 and HISS. With no bar set, 53 neutral vacancies' filled levels in amorphous InGaZnO₄ were compared with the mean optical depths of states in two sorts of transistor, which were put down to vacancies only by comparison with DFT. On average HSE06's were 17 and 31% too shallow, DD-PBE0's 36 and 13% too deep, and HISS's within 15%. HSE06's gap of amorphous InGaZnO₄ is 21% under measured ones, and DD-PBE0's and HISS's are 8 to 9% over.", "cell": {"atoms": "In50 Si10 O95", "side_Å": 12.66, "film's_density_g/cm³": 6.14}, "site": "cell 4, site 76 (In2Si), an O that was chosen at random, apart from its cell's others", "that_O_in_the_perfect_film": {"its_metals_(and_how_many_O_each_has)": "Si at 1.65 Å (4 O), In at 2.10 Å (4 O), In at 2.15 Å (6 O)", "Bader_charge_e": -1.48, "electron's_potential_energy_over_the_mean_at_O_eV": -0.76, "atoms_within_3.5_Å_xyz": "O 0.00 0.00 0.00; Si -1.56 0.44 -0.33; In 0.84 0.93 1.69; In 1.29 -1.10 -1.33; O -1.51 1.31 -1.68; O -2.06 1.29 0.97; O -0.07 -2.56 0.96; O -2.58 -0.79 -0.61; O 1.41 2.57 -0.76; O -0.05 -2.72 -1.52; O 2.80 0.92 1.07; O 2.89 -1.61 0.08; O 2.37 0.40 -2.48; O 0.44 2.98 1.72; O -0.14 -0.58 -3.44"}, "cell's_gap_eV": {"r²SCAN": 1.21, "HSE06": 2.25, "DD-PBE0": 3.18, "HISS": 3.22, "HSE06, relaxed": 2.38}, "calculated_static_permittivity_in_the_correction": 13.7, "charges": [{"charge": "+2", "starting_structures": "28, of which 18 went to another place or bonding", "film's_change": {"furthest_move": "O by 1.56 Å", "move_over_0.5_Å": "6 O, 3 In and 1 Si", "bonds_broken": "8 In–O", "bonds_made": "8 In–O and 1 Si–O"}, "atoms_within_3.5_Å_xyz": "In 0.76 -0.50 -1.55; O 1.77 -0.06 0.44; In 0.39 0.93 1.63; O -0.96 0.93 -1.45; O -1.69 1.07 1.06; Si -2.25 0.68 -0.44; O -0.23 -2.22 0.99; O -0.09 -2.43 -1.47; O -2.66 -0.90 -0.63; O 1.45 2.48 -0.70; Si -0.57 -3.30 -0.16; Si 3.39 -0.47 0.44; O 0.46 3.00 1.73", "formation_energy_eV": {"r²SCAN": 3.66, "HSE06": 3.74, "DD-PBE0": 4.56, "HISS": 4.77, "HSE06, relaxed": 3.89}, "of_which_the_images'_correction_in_r²SCAN_eV": 0.32, "a_lower_form_one_hop_away": {"hop": "the vacancy moves", "barrier_in_r²SCAN_eV": 0.68, "formation_energy_eV": {"r²SCAN": 3.2, "HSE06": 3.2, "DD-PBE0": 3.98, "HISS": 4.08, "HSE06, relaxed": 3.32}}}, {"charge": "+1", "starting_structures": "3, of which 1 gave electrons to the conduction band", "trapped_electrons": {"of_the_highest_filled_level": "In with 3 O has 22% (and gains 0.36 e), Si with 3 O has 13% (and gains 0.35 e)", "closest_of_those_metals": "In–Si at 3.04 Å, against 3.17 in the perfect film"}, "film's_change": {"furthest_move": "O by 0.56 Å", "move_over_0.5_Å": "1 O"}, "trapped_electrons'_Kohn–Sham_level_eV": {"r²SCAN": -0.99, "HSE06": -1.55, "DD-PBE0": -2.39, "HISS": -2.16}, "formation_energy_eV": {"r²SCAN": 5.56, "HSE06": 5.59, "DD-PBE0": 6.05, "HISS": 6.44}, "of_which_the_images'_correction_in_r²SCAN_eV": 0.1}, {"charge": "0", "starting_structures": "29, of which 9 gave electrons to the conduction band", "trapped_electrons": {"of_the_highest_filled_level": "In with 3 O has 16% (and gains 0.54 e), Si with 3 O has 14% (and gains 0.71 e)", "closest_of_those_metals": "In–Si at 2.74 Å, against 3.17 in the perfect film"}, "film's_change": {"furthest_move": "In by 0.37 Å"}, "atoms_within_3.5_Å_xyz": "Si -1.55 0.44 -0.23; In 0.60 0.82 1.42; In 1.24 -1.05 -1.37; O -1.28 1.21 -1.60; O -0.17 -2.41 0.94; O -2.55 -0.80 -0.56; O -2.18 1.33 0.98; O 1.41 2.54 -0.77; O 2.70 0.93 1.16; O -0.07 -2.68 -1.52; O 2.80 -1.56 0.08; O 0.37 2.95 1.68; O 2.34 0.41 -2.50; O 0.16 0.59 3.44", "trapped_electrons'_Kohn–Sham_level_eV": {"r²SCAN": -1.08, "HSE06": -1.7, "DD-PBE0": -2.55, "HISS": -2.3, "HSE06, relaxed": -1.72}, "formation_energy_eV": {"r²SCAN": 4.9, "HSE06": 4.7, "DD-PBE0": 4.76, "HISS": 5.19, "HSE06, relaxed": 4.67}}], "level_(+2/0)_from_the_conduction_edge_eV": {"r²SCAN": 0.62, "HSE06": 0.48, "DD-PBE0": 0.1, "HISS": 0.21, "HSE06, relaxed": 0.39}, "that_level_with_the_lower_forms_one_hop_away_eV": {"r²SCAN": 0.85, "HSE06": 0.75, "DD-PBE0": 0.39, "HISS": 0.55, "HSE06, relaxed": 0.67}, "stable_charge_at_the_conduction_edge,_before_any_hop": {"r²SCAN": "+2", "HSE06": "+2", "DD-PBE0": "+2", "HISS": "+2", "HSE06, relaxed": "+2"}, "those_methods_agree_on_it": true, "levels_with_every_charge_at_the_chosen_site_eV": {"(+2/+1)": {"r²SCAN": 1.91, "HSE06": 1.85, "DD-PBE0": 1.49, "HISS": 1.67}, "(+1/0)": {"r²SCAN": -0.66, "HSE06": -0.9, "DD-PBE0": -1.29, "HISS": -1.25}}, "correlation_energy_U_there,_the_second_electron's_level_less_the_first's_eV": {"r²SCAN": -2.57, "HSE06": -2.75, "DD-PBE0": -2.78, "HISS": -2.92}, "notes": ["At charge +1, relaxing in HSE06 led to another structure, with a move of 1.3 Å, so that has no value."], "note_on_the_runs": "A run of rough relaxations has up to four, with the time of all and the steps of the longest.", "run_times": ["rough r²SCAN relaxations of a search, in our DFT code, 35 runs (154 to 155 atoms): 48 to 1,432 s each on 4 vCPUs (AMD EPYC, AMD EPYC 9755, Intel Xeon).", "relaxations with a learned potential, and not DFT, 2 runs (154 atoms): 8 to 13 s each on one shared H100.", "r²SCAN relaxation and single point, in our DFT code, 4 runs (154 to 155 atoms): 249 to 724 s each on 8 vCPUs (AMD EPYC, AMD EPYC 9755, Intel Xeon).", "single points in HSE06, DD-PBE0, HISS, with the search for lower states, in our DFT code, 4 runs (154 to 155 atoms): 36 to 195 s each on one H100.", "HSE06 relaxation and single point, in our DFT code, 4 runs (154 to 155 atoms): 20 to 68 s each on one H100.", "the molecule O₂ in each method, in our DFT code (2 atoms): 195 s on 8 vCPUs (AMD EPYC).", "r²SCAN force constants by finite differences, in our DFT code (155 atoms): 274 s on 8 vCPUs (AMD EPYC 9755).", "single points in r²SCAN, HSE06, DD-PBE0, HISS, with the search for lower states, in our DFT code (155 atoms): 109 s on one H100.", "single points in HSE06, with the search for lower states, in our DFT code (155 atoms): 34 s on one H100."]}